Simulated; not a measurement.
{"formula": "C10H9ClO2", "space_group": "P-1", "property": "band gap under pressure", "method": {"name": "r²SCAN+rVV10, from cells of slightly less and more volume with the shape and atoms relaxed, at 0 K", "program": "dft", "known_error": "In our tests of r²SCAN on nine mostly stiff crystals without moments, the gap's dE/d ln V was on average 1.0 eV from the measured one and its dE/dP 7 meV per GPa, though a soft crystal's error per GPa can be many times that."}, "notes": ["Its molecules, chains or layers are only weakly bound to one another, so the modulus, and any slope per GPa, is rough.", "The remaining notes are on the crystal's structure and ground state.", "In a crystal of molecules, the gap in r²SCAN+rVV10 was typically 35 to 45% narrower than by G₀W₀ in our tests."], "values": {"gap_slope_with_pressure_meV_per_GPa": -112, "gap_slope_with_log_volume_eV": 1.39, "least_direct_gap_slope_with_log_volume_eV": 1.04, "hydrostatic_bulk_modulus_GPa": 12.4}, "structure": {"cell": {"a": 7.175, "b": 7.712, "c": 8.919, "alpha": 113.67, "beta": 106.78, "gamma": 91.71}, "sites": [["C", "2i", 0.0186, 0.2609, 0.024], ["C", "2i", 0.0316, 0.6805, 0.7035], ["C", "2i", 0.0911, 0.6765, 0.8644], ["C", "2i", 0.1432, 0.2557, 0.3491], ["C", "2i", 0.1911, 0.1936, 0.0768], ["C", "2i", 0.241, 0.9009, 0.5317], ["C", "2i", 0.2591, 0.193, 0.2408], ["C", "2i", 0.4238, 0.8173, 0.5493], ["C", "2i", 0.4372, 0.6673, 0.3844], ["C", "2i", 0.4449, 0.127, 0.2896], ["H", "2i", 0.0319, 0.7374, 0.1021], ["H", "2i", 0.1222, 0.634, 0.6209], ["H", "2i", 0.1002, 0.0906, 0.6419], ["H", "2i", 0.1865, 0.2508, 0.4738], ["H", "2i", 0.2766, 0.143, -0.0102], ["H", "2i", 0.29, 0.5917, 0.2973], ["H", "2i", 0.485, 0.0265, 0.182], ["H", "2i", 0.5004, 0.7302, 0.3161], ["H", "2i", 0.4722, 0.4362, 0.5929], ["O", "2i", 0.1011, 0.8333, 0.3937], ["O", "2i", 0.234, 0.0497, 0.6697], ["Cl", "2i", 0.3102, 0.595, 0.9267]], "relaxed_in": "r²SCAN+rVV10", "starting_structure": "a measured one from the Crystallography Open Database"}, "ground_state": {"method": "r²SCAN+rVV10", "program": "dft", "energy_above_hull_meV_per_atom": 189, "band_gap_eV": 2.79, "magnetic_order": "none"}, "notes_on_the_results": {"notes": ["With 2% less and more volume (steps of 0.02 in ln V), and the shape and atoms relaxed, the pressure changes by +0.27 and −0.22 GPa, which is a bulk modulus of 12.4 GPa. Each 1% of volume changes a by 0.23%, b by 0.46% and c by 0.28%, and the angles too.", "The r²SCAN+rVV10 gap changes by −28 meV when squeezed and by +28 meV when stretched, so dE/d ln V is 1.39 eV and dE/dP is −112.1 meV per GPa.", "The least direct gap changes by −21 meV when squeezed and by +21 meV when stretched, so its dE/d ln V is 1.04 eV and its dE/dP is −83.7 meV per GPa.", "The remaining notes are on the crystal's structure and ground state.", "Its volume ends 8% smaller and its cell's b ends 7% shorter than in the measured structure from which it began. The calculation leaves out thermal and zero-point expansion."]}, "run_times": {"this_property": ["r²SCAN+rVV10 relaxation in a fixed cell, 11 runs (44 atoms, 96 k-points): from 22 s (1 step) to 1.7 min (10 steps) on 16 vCPUs, summing to 11 min.", "r²SCAN+rVV10 single point with band energies, 3 runs (44 atoms, 36 k-points, bands at 55 k-points): 14 to 17 s each on 16 vCPUs (Intel Xeon), summing to 47 s.", "Together these used 3.2 vCPU-hours."]}}